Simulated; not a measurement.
{"formula": "Nb3Te", "space_group": "Pm-3n", "property": "phonon spectrum", "method": {"name": "harmonic phonons by finite displacements in r²SCAN", "program": "The DFT code for the forces and phonopy 4.13 for the interpolation, with our own scripts for the force constants and sums", "known_error": "In our tests on crystals that r²SCAN makes metals without moments, the entropy at 298 K was typically 2% from the measured one and at worst 13% too low (13 crystals), the highest optical frequency at Γ, without any longitudinal shift, typically 4% and at worst 14% (14), and the zone's boundary wasn't tested."}, "notes": ["The force constants are from frozen waves at 4 distinct wavevectors, on a superlattice that is at least 10 Å across.", "The electrons are smeared by 0.15 eV, which weakens any anomaly that comes from the Fermi surface.", "The sums over the modes are given whether or not the crystal survives to each temperature, and leave out anharmonicity, thermal expansion and the electrons' part.", "The k-points can move a metal's low modes far: in our tests a denser mesh raised one by half in one metal, and made a large imaginary one real in another.", "An instability that the Fermi surface causes between the calculated wavevectors could be missed, as could a weak one to a uniform strain.", "The Debye temperature is that of a Debye spectrum with the same mean frequency, and can lie far from the usual one, which rests on the sound waves.", "The dispersion's lines are in the reciprocal axes of the conventional cell, and run from Γ up to the wave that doubles the primitive cell. A point with * is interpolated, which is least sure for the lowest branches, and can make a real mode imaginary.", "The values leave out spin–orbit coupling.", "The remaining notes are on the crystal's structure and ground state.", "The measured crystal that matches it was made under high pressure, and may be only metastable at normal pressure."], "structure": {"cell": {"a": 5.269}, "sites": [["Nb", "6c", 0.25, 0, 0.5], ["Te", "2a", 0, 0, 0]], "relaxed_in": "r²SCAN", "starting_structure": "a measured one from the Crystallography Open Database"}, "values": {"has_imaginary_modes": false, "highest_frequency_cm-1": 267, "optical_frequencies_at_gamma_cm-1": [115, 115, 115, 137, 137, 137, 182, 182, 182, 195, 195, 195, 195, 195, 195, 212, 212, 212, 262, 262, 267], "frequencies_at_zone_boundary_cm-1": {"X": [83, 83, 87, 87, 136, 136, 151, 151, 152, 152, 159, 159, 171, 171, 190, 190, 208, 208, 211, 211, 216, 216, 266, 266], "M": [90, 90, 117, 127, 132, 138, 140, 140, 146, 146, 152, 152, 173, 175, 175, 183, 192, 209, 209, 216, 216, 224, 225, 255], "R": [123, 123, 123, 123, 123, 123, 145, 145, 145, 145, 176, 176, 176, 176, 176, 176, 192, 192, 230, 230, 230, 230, 230, 230]}, "dispersion_cm-1": {"(ζ, 0, 0)": {"ζ = 0": [0, 0, 0, 115, 115, 115, 137, 137, 137, 182, 182, 182, 195, 195, 195, 195, 195, 195, 212, 212, 212, 262, 262, 267], "ζ = 1/8*": [25, 25, 46, 113, 113, 118, 137, 137, 145, 177, 177, 180, 190, 190, 194, 194, 198, 198, 209, 213, 213, 260, 263, 266], "ζ = 1/4*": [48, 48, 89, 108, 108, 128, 136, 136, 162, 166, 166, 177, 182, 182, 192, 192, 199, 202, 202, 214, 214, 252, 264, 266], "ζ = 3/8*": [68, 68, 99, 99, 126, 136, 136, 140, 156, 156, 163, 174, 174, 182, 190, 190, 192, 205, 205, 212, 212, 237, 265, 266], "ζ = 1/2": [83, 83, 87, 87, 136, 136, 151, 151, 152, 152, 159, 159, 171, 171, 190, 190, 208, 208, 211, 211, 216, 216, 266, 266]}, "(ζ, ζ, 0)": {"ζ = 0": [0, 0, 0, 115, 115, 115, 137, 137, 137, 182, 182, 182, 195, 195, 195, 195, 195, 195, 212, 212, 212, 262, 262, 267], "ζ = 1/8*": [34, 41, 60, 112, 117, 117, 136, 143, 146, 173, 173, 180, 187, 188, 190, 193, 198, 200, 209, 211, 214, 260, 262, 265], "ζ = 1/4*": [64, 77, 105, 111, 121, 122, 133, 151, 159, 164, 166, 172, 173, 174, 178, 188, 194, 203, 203, 206, 214, 253, 254, 263], "ζ = 3/8*": [84, 95, 106, 127, 128, 129, 133, 147, 153, 156, 159, 162, 169, 170, 184, 186, 196, 197, 198, 209, 211, 240, 240, 258], "ζ = 1/2": [90, 90, 117, 127, 132, 138, 140, 140, 146, 146, 152, 152, 173, 175, 175, 183, 192, 209, 209, 216, 216, 224, 225, 255]}, "(ζ, ζ, ζ)": {"ζ = 0": [0, 0, 0, 115, 115, 115, 137, 137, 137, 182, 182, 182, 195, 195, 195, 195, 195, 195, 212, 212, 212, 262, 262, 267], "ζ = 1/8*": [47, 47, 72, 115, 115, 116, 140, 145, 145, 169, 174, 174, 186, 187, 187, 193, 193, 203, 210, 210, 212, 260, 260, 264], "ζ = 1/4*": [86, 86, 115, 115, 120, 120, 148, 158, 158, 164, 165, 165, 170, 170, 173, 185, 185, 203, 203, 206, 206, 253, 253, 254], "ζ = 3/8*": [113, 113, 118, 118, 121, 123, 149, 149, 153, 153, 167, 173, 176, 176, 179, 179, 189, 197, 210, 210, 210, 243, 243, 243], "ζ = 1/2": [123, 123, 123, 123, 123, 123, 145, 145, 145, 145, 176, 176, 176, 176, 176, 176, 192, 192, 230, 230, 230, 230, 230, 230]}}, "density_of_states": {"bin_width_cm-1": 20, "percent_of_modes": [0, 0, 1, 2, 5, 8, 10, 14, 18, 13, 14, 3, 7, 3]}, "mean_frequency_cm-1": 169, "mean_frequency_by_element_cm-1": {"Nb": 177, "Te": 146}, "debye_temperature_of_the_mean_frequency_K": 324, "widest_gap_cm-1": 0, "zero_point_energy_meV_per_atom": 31.4, "vibrational_free_energy_meV_per_atom": {"50 K": 31, "100 K": 28, "200 K": 11, "298 K": -17, "600 K": -146, "1000 K": -377}, "vibrational_entropy_J_per_K_mol_atoms": {"50 K": 2.1, "100 K": 9.5, "200 K": 22.8, "298 K": 31.9, "600 K": 48.8, "1000 K": 61.5}, "isochoric_heat_capacity_J_per_K_mol_atoms": {"50 K": 5.8, "100 K": 15.6, "200 K": 21.9, "298 K": 23.5, "600 K": 24.6, "1000 K": 24.8}, "isochoric_specific_heat_at_298_K_J_per_g_K": 0.232, "mean_on_site_force_constant_N_per_m": {"Nb": 183, "Te": 175}, "rms_displacement_along_one_axis_at_298_K_Å": {"Nb": 0.06, "Te": 0.063}, "rms_displacement_along_one_axis_at_0_K_Å": {"Nb": 0.034, "Te": 0.032}}, "ground_state": {"method": "r²SCAN", "program": "dft", "energy_above_hull_meV_per_atom": 29, "magnetic_order": "none"}, "notes_on_the_results": {"notes": ["The zone's boundary is listed only where a wave doubles the cell. The softest mode there has 54% of its kinetic energy on Te and 46% on Nb, and moves the atoms mostly across the wavevector. Te moves furthest.", "The spectrum has no gap wider than 6 cm⁻¹."]}, "run_times": {"this_property": ["r²SCAN single point (8 atoms, 864 k-points): 8 s on 4 vCPUs (AMD EPYC).", "r²SCAN single point, 8 runs: from 28 s (8 atoms, 864 k-points) to 80 s (16 atoms, 432 k-points) on 16 vCPUs (AMD EPYC), summing to 7.9 min.", "phonopy, phonon spectrum and thermal properties from given force constants (8 atoms): 2 s on 4 vCPUs (AMD EPYC).", "phonopy, phonon density of states from given force constants (8 atoms): 1 s on 4 vCPUs (AMD EPYC).", "phonopy, phonon dispersion from given force constants (8 atoms): 2 s on 4 vCPUs (AMD EPYC).", "Together these used 2.1 vCPU-hours."]}}